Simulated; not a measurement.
{"formula": "KCu4AsS4", "space_group": "P2_1", "property": "the gap and the moments in a hybrid functional", "method": {"name": "a hybrid functional, starting from the crystal as relaxed in r²SCAN", "program": "dft", "settings": {"hybrid": "r2SCAN0"}, "run_in": "r²SCAN0", "as_run": ["The DFT code calculated the crystal as relaxed in r²SCAN, with no atom moved, in r²SCAN0, which has 25% exact exchange at every range, with the rest of exchange and correlation from r²SCAN."], "in_general": "Bands and any moments are made self-consistent in the hybrid from the ground state's magnetic order, with atoms held and without spin–orbit coupling. The less a crystal screens, the more exact exchange it needs. In our tests against 125 nonmagnetic solids' measured gaps, HSE06 was mostly nearer where PBE0 gave under 5 eV, which averaged 0.5 too wide. PBE0 was nearer above. Beyond 6.5 eV both fell short. The DFT code gives the levels and the moments, and our own scripts find the band edges among them."}, "notes": ["The DFT code calculated the crystal as relaxed in r²SCAN, with no atom moved, in r²SCAN0, which has 25% exact exchange at every range, with the rest of exchange and correlation from r²SCAN."], "structure": {"cell": {"a": 6.498, "b": 6.388, "c": 9.571, "beta": 102.97}, "sites": [["K", "2a", 0.1749, 0, 0.1363], ["Cu", "2a", 0.1347, 0.4907, 0.3889], ["Cu", "2a", 0.2065, 0.143, 0.5462], ["Cu", "2a", 0.4242, 0.1156, 0.8739], ["Cu", "2a", 0.48, 0.8543, 0.514], ["As", "2a", 0.3014, 0.6392, 0.7474], ["S", "2a", 0.0375, 0.4421, 0.6017], ["S", "2a", 0.1138, 0.9059, 0.8082], ["S", "2a", 0.3438, 0.4379, 0.9481], ["S", "2a", 0.4391, 0.622, 0.341]], "relaxed_in": "r²SCAN", "starting_structure": "a measured one from the Crystallography Open Database"}, "values": {"band_gap_by_r²SCAN0_in_eV": 3.09}, "notes_on_the_results": {"notes": ["Band gap (r²SCAN0): 3.09 eV, indirect, from a point near k = (0.15, 0, −0.1) to the zone-boundary point k = (0, 0, 0.5). The least direct gap is 3.13 eV, at the zone-boundary point k = (0, 0, 0.5). r²SCAN's own gap is 1.43 eV, and its least direct gap is 1.47 eV. Here k is in the reciprocal axes of the conventional cell."]}, "run_times": {"this_calculation": ["r²SCAN0 single point with band energies (20 atoms, 48 k-points, bands at 7 k-points): 53 s on 32 vCPUs (AMD EPYC)."]}}